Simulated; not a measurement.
{"formula": "Sr4Se3S", "space_group": "P4/mmm", "property": "point defect", "of": {"defect": "Se on S's site"}, "method": {"name": "HSE06 supercell at one k-point, with the atoms held where r²SCAN+rVV10 left them after a search in PBEsol, and corrected for its size", "program": "VASP 6.6.1, with our DFT code for the band gap and the permittivities, and pydefect 0.10.1 for the correction"}, "notes": ["Charges from +2 to −2 were calculated, in a supercell of 48 atoms whose images lie 9.8 Å apart. There, at one mean-value k-point, away from Γ, VASP relaxed 17 defect structures with PBEsol, and then, with r²SCAN+rVV10, the best at each charge that the defect held. A relaxation stops, often at its first step in the second functional, once it is predicted to gain under 4 meV more in the first or 8 meV in the second, and that gain is counted. One that runs out of steps may have up to 50 meV left. The size correction (after Kumagai and Oba) uses a static permittivity of 10.3 to 10.5 by axis.", "VASP then ran HSE06 on one of the defect's structures and on the perfect cell, with the atoms held. Those are the states that were stable in r²SCAN or might become so, and the hybrid hasn't tested any other charge. The valence-band top is the perfect cell's highest level, moved by r²SCAN's step from its k-point to the true top, and the gap of 3.1 eV is HSE06's by our DFT code.", "An electron that might trap itself beside it wasn't sought. Only the nearest neighbours are listed, so longer bonds may be left out.", "The remaining notes are on the crystal's structure and ground state.", "The gap in r²SCAN+rVV10 is typically 20 to 30% too narrow, by our tests."], "caution": "Some of these results are doubtful; see the notes after them.", "structure": {"cell": {"a": 4.377, "c": 12.371}, "sites": [["Sr", "1a", 0, 0, 0], ["Sr", "1b", 0, 0, 0.5], ["Sr", "2h", 0.5, 0.5, 0.2549], ["Se", "1c", 0.5, 0.5, 0], ["Se", "2g", 0, 0, 0.2516], ["S", "1d", 0.5, 0.5, 0.5]], "relaxed_in": "r²SCAN+rVV10", "starting_structure": "a calculated one from the Open Quantum Materials Database"}, "values": {"host_band_gap_eV": 3.1, "stable_charges": [0], "transition_levels": []}, "ground_state": {"method": "r²SCAN+rVV10", "program": "our DFT code", "energy_above_hull_meV_per_atom": 8, "magnetic_order": "none"}, "notes_on_the_results": {"notes": ["The defect is neutral at every Fermi level, with no level found in the gap. No positive state was found to be stable in the gap. No negative state was found to be stable in the gap.", "Counting from the valence-band top, the study from r²SCAN+rVV10's energies, in the same gap, has no level in the gap.", "At a charge of 0, it has 6 Sr at 3.09 to 3.14 Å, where S had 6 Sr at 3.03 to 3.09 Å.", "HSE06 often makes so wide a gap too narrow, by a few tenths of an eV or, in the widest, by over 2 eV, so levels may lie further from one edge or both than is given, and one just inside the true gap may be missed.", "Another form of this crystal is 4 meV per atom lower, so this one may be unstable to a distortion that this supercell can't hold."], "on_the_method": {"known_error": "This sort of defect wasn't checked systematically, but donors' levels deeper than 0.1 eV were 0.3 eV from measured ones on average, and anion vacancies' 0.5 eV."}}, "run_times": {"this_property": ["Our DFT code, r²SCAN single point, 2 runs (8 atoms): 12 s (36 k-points) and 19 s (144 k-points) on 4 vCPUs (Intel Xeon).", "Our DFT code, r²SCAN single point with band energies, 3 runs (8 atoms): from 10 s (36 k-points, bands at 8 k-points) to 16 s (36 k-points, bands at 40 k-points) on 4 vCPUs (Intel Xeon), summing to 39 s.", "Our DFT code, HSE06 single point (8 atoms, 36 k-points): 24 s on 16 vCPUs (Intel Xeon).", "Our DFT code, r²SCAN DFPT Γ-point phonons, permittivity and Born charges with their ground state (8 atoms, 72 k-points, further k-points of its own for the field's response): 55 s on 16 vCPUs (Intel Xeon).", "pydefect, finite-size charge corrections, 18 runs: 2 to 4 s each on 4 vCPUs, summing to 43 s.", "Its runs, timed or not, include those on the perfect crystal, and the semilocal search for the defect's structures."]}}